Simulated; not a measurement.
{"formula": "LiScGeO4", "space_group": "Pnma", "property": "relaxed structure and formation energy", "method": {"name": "r²SCAN", "program": "dft", "known_error": "On oxides and halides in our tests, it missed measured formation enthalpies by 0.07 eV per atom and volumes by 1% on average. Its competing phases and elements may have used any of our builds. Put on one zero, their energies agreed within 0.13 meV per atom in nine of ten, but about one magnetic run in fifty ended in another state."}, "notes": ["A learned potential took the relaxation's first steps, and DFT finished it. No distortion of lower symmetry was looked for, except any that an order of spins or orbitals brings, so the crystal may be unstable against one.", "The hull is built from a list of measured and predicted phases of these elements, in the same method. Most of those were relaxed by a learned potential and then loosely by DFT, which in a few left the potential's cell as it was.", "In our tests the cohesive energies of 22 transition metals missed by 0.4 eV per atom on average, and a compound carries its elements' errors in proportion.", "A label such as O1 counts that element's sites, in the structure's order.", "The formation energy is relative to bcc Li, hcp Sc (ferromagnetic in r²SCAN, unlike the real metal; the moments lower that metal by about 40 meV per Sc atom), diamond Ge and O₂ molecules.", "Our list of phases has no other structure of this formula, so none was compared.", "The gap in r²SCAN is typically 20 to 30% too narrow, by our tests."], "structure": {"cell": {"a": 10.653, "b": 5.992, "c": 4.963}, "sites": [["Li", "4a", 0, 0, 0], ["Sc", "4c", 0.2285, 0.25, 0.4966], ["Ge", "4c", 0.4105, 0.25, 0.052], ["O", "4c", 0.0585, 0.25, 0.2982], ["O", "4c", 0.4037, 0.25, 0.7047], ["O", "8d", 0.1723, 0.5296, 0.7155]], "relaxed_in": "r²SCAN", "before_relaxation": {"source": "a calculated one from the Materials Project", "space_group": "Pnma", "cell": {"a": 10.771, "b": 6.057, "c": 5.024}, "sites": [["Li", "4a", 0, 0, 0], ["Sc", "4c", 0.2282, 0.25, 0.4962], ["Ge", "4c", 0.4099, 0.25, 0.0503], ["O", "4c", 0.0581, 0.25, 0.3005], ["O", "4c", 0.4029, 0.25, 0.7036], ["O", "8d", 0.1731, 0.5298, 0.7149]]}}, "values": {"formation_energy_eV_per_atom": -2.691, "energy_above_hull_meV_per_atom": 5, "cohesive_energy_eV_per_atom": 5.67, "band_gap_eV": 4.79, "gap_is_direct": true, "least_direct_gap_eV": 4.79, "density_g_per_cm3": 3.95, "volume_Å3_per_atom": 11.31, "magnetic_order": "none", "dimensions_of_bonding": 3, "is_polar": false, "nearest_neighbours_Å": {"Ge–O": 1.73, "Sc–O": 2.06, "Li–O": 2.08}, "neighbours": {"Li": "6 O (2 at 2.08, 2 at 2.20 and 2 at 2.32 Å) [LiO₆ octahedron, uneven bonds, angles 76 to 104°]", "Sc": "6 O at 2.06 to 2.19 Å [ScO₆ octahedron, angles 74 to 107°]", "Ge": "4 O (1 at 1.73, 1 at 1.74 and 2 at 1.78 Å) [GeO₄ tetrahedron, angles 96 to 118°]", "O1": "1 Ge at 1.74 Å, 1 Sc at 2.06 Å and 2 Li at 2.20 Å", "O2": "1 Ge at 1.73 Å, 2 Li at 2.08 Å and 1 Sc at 2.13 Å", "O3": "1 Ge at 1.78 Å, 2 Sc at 2.08 and 2.19 Å and 1 Li at 2.32 Å"}, "shortest_distances_of_other_pairs_Å": {"Li–Ge": 2.85, "Sc–Ge": 2.94, "Li–Li": 3.0, "Li–Sc": 3.26, "Ge–Ge": 3.59, "Sc–Sc": 3.92}, "lowest_mixture_of_other_formulas": [{"formula": "Sc2GeO5", "space_group": "C2/c", "share_of_atoms": 0.571, "formation_energy_eV_per_atom": -3.118, "structure_is_from": "the Materials Project"}, {"formula": "Li2GeO3", "space_group": "C2/c", "share_of_atoms": 0.429, "formation_energy_eV_per_atom": -2.133, "structure_is_by_analogy": true}], "energy_above_that_mixture_meV_per_atom": 5}, "notes_on_the_results": {"notes": ["Through its 6 O, Li shares edges with 2 Li, 2 Sc and 2 Ge, and corners with 4 Sc and 2 Ge. Through its 6 O, Sc shares edges with 2 Li and 1 Ge, and corners with 4 Li, 4 Sc (Sc–O–Sc 133°) and 4 Ge. Through its 4 O, Ge shares edges with 2 Li and 1 Sc, and corners with 2 Li and 4 Sc.", "The Li₂GeO₃ in the mixture lies 5 meV per atom below a measured form, which is in space group Cmc2_1 (COD 8103600).", "The relaxed crystal is itself among the listed phases, one from the Materials Project, and the Materials Project or the COD lists a sample in its space group.", "No moments survive from a start with parallel spins.", "The band gap is direct, at Γ. The valence bands are as high at a point near k = (0.33, 0, 0), to within 0.01 eV. Here k is in the reciprocal axes of the conventional cell."]}, "run_times": {"relaxation_and_ground_state": ["r²SCAN single point (28 atoms, 36 k-points, spin-polarised): 24 s on 4 vCPUs (AMD EPYC).", "r²SCAN single point (28 atoms, 120 k-points): 10 s on 16 vCPUs (AMD EPYC).", "r²SCAN relaxation (28 atoms, 36 k-points, 6 steps): 10 s on 16 vCPUs (AMD EPYC).", "r²SCAN single point with band energies (28 atoms, 36 k-points, bands at 72 k-points): 14 s on 16 vCPUs (AMD EPYC).", "r²SCAN single point with band energies (28 atoms, 36 k-points, bands at 11 k-points): 12 s on 4 vCPUs (AMD EPYC).", "Together these used 11 vCPU-minutes."]}}